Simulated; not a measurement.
{"formula": "Sr2FeN2", "space_group": "C2/m", "property": "orbital make-up of the electronic states", "method": {"name": "r²SCAN, with Löwdin's projections of the states", "program": "our DFT code", "known_error": "In our tests on 61 crystals, our DFT code and VASP agreed within 0.05 eV on a centre and 1 point on a share nine times in ten, but another choice of orbitals often changes a share by 10 to 60% of itself, and typically moves a centre by 0.1 eV, or by 0.3 for an early metal's d and 0.7 for a metal's p."}, "notes": ["Our DFT code projects the states on free atoms' orbitals, made orthogonal by Löwdin's method, and our own script averages over energy, so counts and shares are approximate.", "A shell's centre is the mean energy of the middle 80% of its filled states, over all its element's atoms, and its marks are the means around their 10% and 90% points. Its count includes its share of the bonds, so a formally empty shell has one too.", "What a shell has below the lowest energy that is counted, as in the 2s bands of N, O and F, is left out, so its count can be short.", "Energies are from the valence-band top, and states are counted down to −12 eV. A shell may have gaps between its marks, so its centre is a mean and needn't be a level. Weight in a distant band can pull a mark far out, and the centre too.", "The shares of the highest filled and the lowest empty state are means over any states that are degenerate with them. Those within 0.3 eV can differ, since a flatter band nearby can outweigh that state.", "The rest of the states lies in shells that aren't named, such as most elements' outer s, or in no orbital, as between the atoms. Most metals' empty p shells aren't projected on, so their neighbours' counts and shares take in part of that weight.", "The empty d shell of Sr is projected on for the shares, and not for the counts.", "The d shell of Sr is wide enough to take in part of the neighbours' states, so its weight in the filled states can be too high.", "The remaining notes are on the crystal's structure and ground state.", "r²SCAN can choose the wrong magnetic order, or give one to a crystal that really has none.", "r²SCAN puts the magnetic metals Cr, Fe and Co too low in energy beside many of their compounds, so this crystal's energy above the hull may be too high."], "caution": "The crystal's structure or ground state is in some doubt; see the notes after the results.", "structure": {"cell": {"a": 11.422, "b": 5.312, "c": 7.218, "beta": 123.26}, "sites": [["Sr", "4i", 0.0478, 0, 0.279], ["Sr", "4i", 0.3189, 0, 0.9066], ["Fe", "4i", 0.3738, 0, 0.3742], ["N", "4i", 0.1924, 0, 0.1182], ["N", "4i", 0.4808, 0, 0.6853]], "relaxed_in": "r²SCAN", "starting_structure": "a calculated one from the Alexandria database"}, "values": {"filled_shells": {"Fe 3d": {"electrons_per_atom": 6.4, "centre_eV": -3.02, "lower_mark_eV": -4.9, "upper_mark_eV": -0.9}, "N 2p": {"electrons_per_atom": 4.6, "centre_eV": -2.9, "lower_mark_eV": -4.8, "upper_mark_eV": -1.1}}, "shares_within_0.3_eV_of_the_valence_band_top_percent": {"N 2p": 44, "Fe 3d": 33, "Sr 4d": 16, "the rest": 6}, "shares_within_0.3_eV_of_the_conduction_band_bottom_percent": {"Sr 4d": 57, "Fe 3d": 12, "N 2p": 10, "the rest": 22}, "shares_of_the_highest_filled_state_percent": {"N 2p": 46, "Fe 3d": 40, "Sr 4d": 7, "the rest": 7}, "shares_of_the_lowest_empty_state_percent": {"Sr 4d": 55, "N 2p": 13, "Fe 3d": 2, "the rest": 30}}, "ground_state": {"method": "r²SCAN", "program": "our DFT code", "energy_above_hull_meV_per_atom": 14, "magnetic_order": "antiferromagnetic"}, "notes_on_the_results": {"notes": ["The remaining notes are on the crystal's structure and ground state.", "Without a U, the gap in r²SCAN of a compound with moments on an open d shell can be several times too narrow."]}, "run_times": {"this_property": ["Our DFT code, r²SCAN single point with density of states, 2 runs (20 atoms, 6×6×6 k-mesh, 12×12×12 k-mesh for the density of states, spin-polarised): 4.9 to 5.1 min each on 16 vCPUs (AMD EPYC).", "Of these, the runs added for the analysis of the shells (methods run: r²SCAN) used 82 vCPU-minutes.", "Of these, the runs added for the analysis of the band edges (methods run: r²SCAN) used 79 vCPU-minutes.", "A calculation may also rest on runs that weren't added for it."]}}